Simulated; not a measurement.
{"formula": "CrFe14Si", "space_group": "Cmmm", "property": "electric field gradients and quadrupole couplings", "method": {"name": "r²SCAN", "program": "dft", "known_error": "In our tests on 74 crystals, none a known magnet or with a U, 83 quadrupole couplings lay typically 10% from the measured ones, but small ones can be far off, and in four salts with nearly degenerate d orbitals Fe's Mössbauer splittings were mostly 1.6 to 3 times too large."}, "notes": ["The gradients are for atoms at rest. Vzz is the tensor's principal value of largest size. A coupling is the size of eQVzz/h, for the isotope's tabulated quadrupole moment Q (Stone, IAEA, INDC(NDS)-0833, 2021). A site's number counts its element's sites in the structure's order.", "The gradients are those of the magnetic state, whose order, uneven filling of the orbitals or slight distortion can give a site a gradient or an asymmetry that the structure's symmetry forbids. Where it makes a site's atoms differ, the largest is given. An NQR line leaves out the hyperfine field of that order, which would split it.", "The remaining notes are on the crystal's structure and ground state.", "r²SCAN puts the magnetic metals Cr, Fe and Co too low in energy beside many of their compounds, so one that has been made can seem unstable, most of all where that element is among its competing phases.", "r²SCAN can give a metal moments that are too large, or that the real one lacks, and can choose the wrong order."], "caution": "Some of these results are doubtful; see the notes after them.", "structure": {"cell": {"a": 5.877, "b": 7.997, "c": 7.985}, "sites": [["Cr", "2a", 0, 0, 0], ["Fe", "2c", 0.5, 0, 0.5], ["Fe", "2d", 0, 0, 0.5], ["Fe", "4e", 0.25, 0.25, 0], ["Fe", "4f", 0.25, 0.25, 0.5], ["Fe", "8n", 0, 0.2536, 0.2463], ["Fe", "8o", 0.2495, 0, 0.2523], ["Si", "2b", 0.5, 0, 0]], "relaxed_in": "r²SCAN", "starting_structure": "a calculated one from the Alexandria database"}, "values": {"sites": {"Cr": {"Vzz_1e21_V_per_m2": -1.69, "asymmetry": 0.57, "Vzz_axis": "along c", "isotope": "53Cr", "quadrupole_coupling_size_MHz": 6.12, "highest_NQR_line_MHz": 3.22}, "Fe1": {"Vzz_1e21_V_per_m2": 0.38, "asymmetry": 0.34}, "Fe2": {"Vzz_1e21_V_per_m2": -0.29, "asymmetry": 0.24}, "Fe3": {"Vzz_1e21_V_per_m2": -5.51, "asymmetry": 0.98}, "Fe4": {"Vzz_1e21_V_per_m2": 1.29, "asymmetry": 0.6}, "Fe5": {"Vzz_1e21_V_per_m2": -1.97, "asymmetry": 0.9}, "Fe6": {"Vzz_1e21_V_per_m2": -2.23, "asymmetry": 0.96}, "Si": {"Vzz_1e21_V_per_m2": -0.2, "asymmetry": 0.41}}}, "ground_state": {"method": "r²SCAN", "program": "dft", "energy_above_hull_meV_per_atom": 38, "magnetic_order": "ferrimagnetic"}, "notes_on_the_results": {"notes": ["By Löwdin's projections, Cr's d orbitals hold 5.03 electrons, and dxy + dx²−y² − (dxz + dyz)/2 − dz² is −0.06, with z along the axis of Vzz. These counts move charge from anions to cations, so they compare only between sites with like neighbours, and to about 0.03 electron. A positive imbalance makes Vzz more positive, but uneven p orbitals, which aren't counted, often outweigh it.", "At Fe1, Fe2, Fe3, Fe4, Fe5, Fe6 and Si, a coarser mesh of k-points may change the gradient by up to a quarter, or by 0.04 × 10²¹ V/m² where it is small.", "Where the asymmetry is near 1, Vzz's sign and axis say little."]}, "run_times": {"this_property": ["r²SCAN single point with electric field gradients, 2 runs (16 atoms, spin-polarised): 64 s (500 k-points) and 1.9 min (968 k-points) on 16 vCPUs (AMD EPYC).", "r²SCAN single point (16 atoms, 1,152 k-points, spin-polarised): 3.4 min on 16 vCPUs (AMD EPYC).", "Together these used 1.7 vCPU-hours."]}}